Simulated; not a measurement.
{"formula": "Sc2Ru5B4", "space_group": "Pbam", "property": "electric field gradients and quadrupole couplings", "method": {"name": "r²SCAN", "program": "dft", "known_error": "In our tests on 74 crystals, 83 quadrupole couplings of various elements lay typically 10% from the measured ones, and within 25% four times in five, though small ones can be far off."}, "notes": ["The gradients are for atoms at rest. Vzz is the tensor's principal value of largest size. A coupling is the size of eQVzz/h, for the isotope's tabulated quadrupole moment Q (Stone, IAEA, INDC(NDS)-0833, 2021). A site's number counts its element's sites in the structure's order."], "caution": "Some of these results are doubtful; see the notes after them.", "structure": {"cell": {"a": 8.483, "b": 10.012, "c": 2.988}, "sites": [["Sc", "4g", 0.1572, 0.1808, 0], ["Ru", "2b", 0, 0, 0.5], ["Ru", "4h", 0.096, 0.7378, 0.5], ["Ru", "4h", 0.1605, 0.452, 0.5], ["B", "4g", 0.0356, 0.5887, 0], ["B", "4g", 0.1477, 0.8984, 0]], "relaxed_in": "r²SCAN", "starting_structure": "a calculated one from the Materials Project"}, "values": {"sites": {"Sc": {"Vzz_1e21_V_per_m2": -2.71, "asymmetry": 0.44, "isotope": "45Sc", "quadrupole_coupling_size_MHz": 14.4, "highest_NQR_line_MHz": 3.02}, "Ru1": {"Vzz_1e21_V_per_m2": -7.49, "asymmetry": 0.61, "isotope": "101Ru", "quadrupole_coupling_size_MHz": 83.4, "highest_NQR_line_MHz": 23.5}, "Ru2": {"Vzz_1e21_V_per_m2": -6.4, "asymmetry": 0.65, "isotope": "101Ru", "quadrupole_coupling_size_MHz": 71.2, "highest_NQR_line_MHz": 19.9}, "Ru3": {"Vzz_1e21_V_per_m2": -6.01, "asymmetry": 0.07, "isotope": "101Ru", "quadrupole_coupling_size_MHz": 66.8, "highest_NQR_line_MHz": 20.0}, "B1": {"Vzz_1e21_V_per_m2": 0.26, "asymmetry": 0.37, "Vzz_axis": "at 83° to its shortest bond (to B)", "isotope": "11B", "quadrupole_coupling_size_MHz": 0.253, "highest_NQR_line_MHz": 0.129}, "B2": {"Vzz_1e21_V_per_m2": -0.12, "asymmetry": 0.77, "Vzz_axis": "at 43° to its shortest bond (to Ru)", "isotope": "11B", "quadrupole_coupling_size_MHz": 0.118, "highest_NQR_line_MHz": 0.065}}}, "ground_state": {"method": "r²SCAN", "program": "dft", "energy_above_hull_meV_per_atom": 0, "magnetic_order": "none"}, "notes_on_the_results": {"notes": ["By Löwdin's projections, B1's p orbital along the axis of Vzz holds 0.86 electrons, and the two across it 0.85 each on average; B2's p orbital along the axis of Vzz holds 0.88 electrons, and the two across it 0.85 each on average. These counts move charge from anions to cations, so they compare only between sites with like neighbours, and to about 0.03 electron. In our tests an imbalance of under 0.2 electron followed the gradient poorly.", "At Sc, Ru1, Ru2 and Ru3, a coarser mesh of k-points may change the gradient by up to a quarter, or by 0.04 × 10²¹ V/m² where it is small."]}, "run_times": {"this_property": ["r²SCAN single point with electric field gradients, 2 runs (22 atoms): 16 s (360 k-points) and 26 s (780 k-points) on 16 vCPUs (AMD EPYC).", "r²SCAN single point (22 atoms, 360 k-points): 21 s on 16 vCPUs (AMD EPYC).", "Together these used 17 vCPU-minutes."]}}